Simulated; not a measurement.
{"formula": "Na8EuSn6", "space_group": "P2_1/m", "property": "orbital make-up of the electronic states", "method": {"name": "r²SCAN, with Löwdin's projections of the states", "program": "our DFT code", "known_error": "In our tests on 61 crystals, our DFT code and VASP agreed within 0.05 eV on a centre and 1 point on a share nine times in ten, but another choice of orbitals often changes a share by 10 to 60% of itself, and typically moves a centre by 0.1 eV, or by 0.3 for an early metal's d and 0.7 for a metal's p."}, "notes": ["Our DFT code projects the states on free atoms' orbitals, made orthogonal by Löwdin's method, and our own script averages over energy, so counts and shares are approximate.", "A shell's centre is the mean energy of the middle 80% of its filled states, over all its element's atoms, and its marks are the means around their 10% and 90% points. Its count includes its share of the bonds, so a formally empty shell has one too.", "Energies are from the Fermi level, and states are counted down to −12 eV, or −17 for Eu 5d, Sn 5s and Sn 5p. A shell may have gaps between its marks, so its centre is a mean and needn't be a level. Weight in a distant band can pull a mark far out, and the centre too.", "Densities of states are of both spins, and are converged to about 5%, except beside narrow peaks and in dips. Those at the Fermi level are averaged over about 0.1 eV, so beside a steep edge they take in its tail.", "The rest of the states lies in shells that aren't named, such as most elements' outer s, or in no orbital, as between the atoms. Most metals' empty p shells aren't projected on, so their neighbours' counts and shares take in part of that weight.", "The d shell of Eu is wide enough to take in part of the neighbours' states, so its weight in the filled states and at the Fermi level can be too high.", "These states are calculated without spin–orbit coupling, which would split Eu 4f and Sn 5p.", "The remaining notes are on the crystal's structure and ground state.", "r²SCAN puts Eu's filled 4f levels too high, which narrows the gap of a compound of divalent Eu or closes it, and its volume can be 5% too small.", "r²SCAN can choose the wrong magnetic order in a metal."], "caution": "The crystal's structure or ground state is in some doubt; see the notes after the results.", "structure": {"cell": {"a": 12.779, "b": 5.075, "c": 15.936, "beta": 114.36}, "sites": [["Na", "2e", 0.0911, 0.25, 0.2302], ["Na", "2e", 0.114, 0.25, 0.9849], ["Na", "2e", 0.213, 0.25, 0.6211], ["Na", "2e", 0.3948, 0.25, 0.4359], ["Na", "2e", 0.4168, 0.25, 0], ["Na", "2e", 0.6771, 0.25, 0.4411], ["Na", "2e", 0.7116, 0.25, 0.191], ["Na", "2e", 0.929, 0.25, 0.6231], ["Eu", "2e", 0.3676, 0.25, 0.2051], ["Sn", "2e", 0.4644, 0.25, 0.8221], ["Sn", "2e", 0.4806, 0.25, 0.6479], ["Sn", "2e", 0.6998, 0.25, 0.9652], ["Sn", "2e", 0.7183, 0.25, 0.6783], ["Sn", "2e", 0.849, 0.25, 0.8712], ["Sn", "2e", 0.9505, 0.25, 0.434]], "relaxed_in": "r²SCAN", "starting_structure": "a calculated one from the Open Quantum Materials Database"}, "values": {"filled_shells": {"Eu 5d": {"electrons_per_atom": 1.7, "centre_eV": -2.52, "lower_mark_eV": -7.9, "upper_mark_eV": -0.4}, "Eu 4f": {"electrons_per_atom": 6.9, "centre_eV": -0.27, "lower_mark_eV": -0.4, "upper_mark_eV": -0.2}, "Sn 5s": {"electrons_per_atom": 1.5, "centre_eV": -7.08, "lower_mark_eV": -9.1, "upper_mark_eV": -4.1}, "Sn 5p": {"electrons_per_atom": 3.2, "centre_eV": -1.87, "lower_mark_eV": -4.8, "upper_mark_eV": -0.7}}, "states_at_the_fermi_level_per_eV_per_atom": null, "mean_states_per_eV_per_atom_in_ranges_from_the_fermi_level": {"−1.5 to 0 eV": 0.73, "−0.3 to 0 eV": null, "0 to 0.3 eV": 0.12, "0 to 1.5 eV": 0.32}, "shares_at_the_fermi_level_percent": {"Sn 5p": 54, "Eu 4f": 15, "Eu 5d": 8, "Sn 5s": 6, "the rest": 17}, "states_at_the_fermi_level_per_eV_per_atom_of_its_element": null}, "ground_state": {"method": "r²SCAN", "program": "our DFT code", "energy_above_hull_meV_per_atom": 9, "magnetic_order": "antiferromagnetic"}, "notes_on_the_results": {"notes": ["No value is given for the states at the Fermi level, since the states vary too steeply with energy there for an average to describe them.", "No value is given for the mean density of states from −0.3 to 0 eV, since the k-mesh may be too coarse for it.", "Within 1.5 eV of the Fermi level the density of states, per eV and atom and averaged over about 0.1 eV, is highest (2.21) at −0.25 eV. It stays above half of that from −0.38 to −0.18 eV. Within 1.5 eV of the Fermi level it is lowest (0.12) at +0.15 eV.", "The remaining notes are on the crystal's structure and ground state.", "The crystal's relaxation moved far from the starting structure."]}, "run_times": {"this_property": ["Our DFT code, r²SCAN single point with density of states (60 atoms, 36 k-points, 210-point k-mesh for the density of states, spin-polarised): 68 min on 16 vCPUs (AMD EPYC)."]}}